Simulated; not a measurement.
{"formula": "MnNi5S", "space_group": "P4/mmm", "property": "magnetic moments under pressure", "method": {"name": "r²SCAN, from cells of slightly less and more volume with the shape and atoms relaxed, at 0 K", "program": "dft", "known_error": "In our tests of r²SCAN on three strongly magnetic metals, the net moment's fall with pressure was within 12% of the measured one in two of them, but three times too small in YFe₂, and in 29 crystals whose d ln m/d ln V was 1 or more, another meta-GGA found no magnetic order in half, and typically differed by a factor of two in the rest."}, "notes": ["The remaining notes are on the crystal's structure and ground state.", "r²SCAN can give a metal moments that are too large, or that the real one lacks, and can choose the wrong order."], "structure": {"cell": {"a": 3.571, "c": 6.308}, "sites": [["Mn", "1a", 0, 0, 0], ["Ni", "1c", 0.5, 0.5, 0], ["Ni", "4i", 0, 0.5, 0.2882], ["S", "1d", 0.5, 0.5, 0.5]], "relaxed_in": "r²SCAN", "starting_structure": "a calculated one from the Alexandria database"}, "values": {"log_moment_slope_with_log_volume": 0.98, "hydrostatic_bulk_modulus_GPa": 178}, "ground_state": {"method": "r²SCAN", "program": "dft", "energy_above_hull_meV_per_atom": 100, "magnetic_order": "antiferromagnetic"}, "notes_on_the_results": {"notes": ["With 2% less and more volume (steps of 0.02 in ln V), and the shape and atoms relaxed, in the same magnetic order, the pressure changes by +3.75 and −3.35 GPa, which is a bulk modulus of 178 GPa. Each 1% of volume changes a by 0.31% and c by 0.38%.", "The integral of the spin density's size, which is 0.95 μB per atom, changes by −1.88% when squeezed and by +2.05% when stretched, so d ln m/d ln V is 0.98."]}, "run_times": {"this_property": ["r²SCAN relaxation in a fixed cell, 7 runs (14 atoms, 588 k-points, spin-polarised): from 10 s to 43 s (both of those: 3 steps) on 16 vCPUs, summing to 3.4 min."]}}